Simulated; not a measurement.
{"material": "amorphous Mg₂Sc₂O₅ on monolayer WS₂", "family": "amorphous insulators on monolayer channels", "design": {"channel": "WS2", "host": "Mg", "guest": "Sc", "share": 0.5, "nitrogen": 0}, "what": "one periodic stack of amorphous Mg₂Sc₂O₅ and monolayer WS₂, with two interfaces", "formula": "Mg28Sc28W12H8O74S24", "method": "A stack is periodic, with one perfect trigonal prismatic sheet of 12 formula units between the two faces of a film of the insulator. The film was melted and quenched alone by the learned potential PET-MAD, with every mass set to 25 u, and four hydrogens on each face, which extra anions balance (two H₂O in an oxide). Restraints kept it within 21 Å, the anions apart, and each hydrogen on an anion near its face. That potential, with D3's dispersion, laid the sheet on the film and set the stack's height. Then r²SCAN+rVV10 relaxed its atoms for up to about eight steps at Γ, and r²SCAN at one other k-point lined up the sheet and the film's middle by the potentials at their atoms. The insulator's edges are medians over 6 cells of the glass alone, which PET-MAD quenched and r²SCAN relaxed. They are from PBE0 with 1/ε∞ of exact exchange, in one snapshot of PET-MAD's zero-point and 300 K vibrations. The sheet is cut from the 2H crystal, as r²SCAN+rVV10 relaxes that. Its edges are the free sheet's in HSE06, each moved as spin–orbit coupling moves r²SCAN's. The code is our DFT code, but for the crystal, the spin–orbit shifts and the glass's ε∞, which are VASP's.", "check_against_measurements": {"summary": "This method failed its check, against 20 barriers for holes by photoemission on MoS₂ and WS₂ of one or more layers. A change of insulator was 1.31 eV off (root mean square), where 0.5 was allowed and predicting no change gives 1.28. The values were 1.0 eV off, and the worst, one each of TiO₂ and ZnO, 2.5 eV. Three changes of channel on silica were 0.95 eV off, against 0.57. Six conduction edges by internal photoemission were from 0.4 eV too low to 1.4 eV too high. These figures are from before hydrogen was tethered to the anions in the melt. The channel's gap, which the barrier for electrons subtracts, is unchecked, as are the density, the permittivity and the bonds.", "properties": {}}, "caveats": ["The barriers rest on the dipoles of the film's faces, which the potential and the assumed amount of hydrogen set, and the standard errors leave that out. The potential feels no long-range field, and nothing keeps a film unpolarised. So a stack's barriers are for the film's middle, between faces whose own can differ by 2 eV. An insulator that is grown on a sheet may meet it quite differently, and its screening of the sheet's gap isn't included.", "A stack has a gap if r²SCAN gives it over 0.3 eV at its one k-point. The others are averaged in, and the mean is unsound if they are the majority.", "By our own rule, a cell is partly crystallised if its cations' strongest Bragg peak is over half a perfect crystal's. Glassy ones have 0.15 to 0.4 of it, and some lie between.", "The hybrid's gaps of these glasses can miss those of real films by about 2 eV either way. Silica's is 9.9 eV against a measured 8.9 (Afanas'ev and Stesmans, 2000).", "The quick quench leaves defects in some films, such as molecules of water, or silicon with under four anions."], "this_stack": {"electron_barrier_ev": 3.177, "hole_barrier_ev": 0.507, "r2scan_gap_at_one_k_point_ev": 1.212}, "mean_of_all_stacks": {"electron_barrier_ev": 2.546, "hole_barrier_ev": 1.136, "percent_with_a_gap": 100.0}, "partly_crystallised": false, "strongest_bragg_peak_of_the_cations": 0.459, "closest_pair_across_without_hydrogen": {"atoms": "S–O", "angstrom": 2.84}, "hydrogens_on_no_anion": 0, "oxygens_with_two_or_more_hydrogens": 0, "quench_ps": 15.0, "structure_from_learned_potential": {"lattice_angstrom": [[10.97, 0.0, 0.0], [-5.485, 9.5, 0.0], [0.0, 0.0, 23.188]], "sites_fractional": [["W", 0.1481, 0.6686, 0.0585], ["S", 0.8166, 0.3359, 0.9883], ["S", 0.8175, 0.3365, 0.1233], ["W", 0.316, 0.0047, 0.0579], ["S", 0.9851, 0.67, 0.9892], ["S", 0.9811, 0.6698, 0.1244], ["W", 0.1501, 0.1697, 0.0554], ["S", 0.8175, 0.836, 0.9877], ["S", 0.8157, 0.8364, 0.1231], ["W", 0.3169, 0.5035, 0.0562], ["S", 0.9835, 0.1697, 0.9878], ["S", 0.9814, 0.1683, 0.1213], ["W", 0.4835, 0.8367, 0.0578], ["S", 0.1509, 0.5052, 0.9894], ["S", 0.1497, 0.5008, 0.1244], ["W", 0.4843, 0.3368, 0.0553], ["S", 0.1507, 0.0025, 0.9887], ["S", 0.1474, 0.0043, 0.1237], ["W", 0.6505, 0.671, 0.0552], ["S", 0.317, 0.337, 0.9884], ["S", 0.3184, 0.3369, 0.1224], ["W", 0.8157, 0.0013, 0.0551], ["S", 0.4814, 0.6716, 0.9889], ["S", 0.4841, 0.6691, 0.1239], ["W", 0.6511, 0.1697, 0.0562], ["S", 0.3142, 0.8365, 0.9937], ["S", 0.3169, 0.8379, 0.1256], ["W", 0.8179, 0.5031, 0.0559], ["S", 0.483, 0.1672, 0.9891], ["S", 0.4865, 0.1733, 0.1235], ["W", 0.9825, 0.8359, 0.0562], ["S", 0.6512, 0.5037, 0.9882], ["S", 0.6512, 0.5045, 0.1218], ["W", 0.9834, 0.3367, 0.0556], ["S", 0.6474, 0.0009, 0.989], ["S", 0.6521, 0.0042, 0.1237], ["Mg", 0.488, 0.1184, 0.5045], ["Mg", 0.9258, 0.9273, 0.7524], ["O", 0.1029, 0.2001, 0.573], ["O", 0.4903, 0.8161, 0.4213], ["O", 0.3248, 0.2839, 0.3161], ["O", 0.1196, 0.7366, 0.262], ["Sc", 0.2931, 0.4161, 0.3789], ["O", 0.511, 0.9519, 0.7853], ["Mg", 0.9533, 0.6615, 0.7979], ["Mg", 0.9311, 0.2248, 0.3885], ["Sc", 0.9886, 0.9886, 0.609], ["O", 0.9582, 0.9063, 0.2732], ["O", 0.6318, 0.7658, 0.3318], ["Mg", 0.5873, 0.9681, 0.571], ["O", 0.5658, 0.3327, 0.4709], ["O", 0.5114, 0.7391, 0.5649], ["O", 0.8315, 0.2199, 0.7494], ["Sc", 0.7153, 0.9802, 0.8133], ["O", 0.3509, 0.5321, 0.4594], ["O", 0.0269, 0.1217, 0.3495], ["Sc", 0.9213, 0.4324, 0.7179], ["O", 0.9855, 0.1346, 0.4657], ["O", 0.6871, 0.6886, 0.4789], ["Sc", 0.3872, 0.7302, 0.4962], ["O", 0.8774, 0.4623, 0.795], ["O", 0.5972, 0.0292, 0.6552], ["O", 0.6782, 0.1487, 0.8601], ["O", 0.3058, 0.0866, 0.5326], ["O", 0.1759, 0.6703, 0.4938], ["Sc", 0.0469, 0.543, 0.5552], ["Sc", 0.166, 0.3341, 0.4918], ["O", 0.8893, 0.8494, 0.3974], ["O", 0.4088, 0.664, 0.6818], ["O", 0.9288, 0.0588, 0.8144], ["Mg", 0.6261, 0.5876, 0.3234], ["Sc", 0.8618, 0.1484, 0.53], ["Sc", 0.3264, 0.2204, 0.5879], ["Mg", 0.3225, 0.4182, 0.2542], ["O", 0.8238, 0.7292, 0.7824], ["Sc", 0.5715, 0.4083, 0.6868], ["Sc", 0.5172, 0.4948, 0.4766], ["Sc", 0.3391, 0.4932, 0.7461], ["Sc", 0.9777, 0.7789, 0.3247], ["Sc", 0.6016, 0.0891, 0.372], ["O", 0.3895, 0.4116, 0.5482], ["O", 0.2633, 0.2468, 0.4339], ["Mg", 0.2142, 0.8771, 0.5384], ["O", 0.355, 0.1195, 0.8546], ["O", 0.4113, 0.9126, 0.5297], ["O", 0.5202, 0.2496, 0.7468], ["O", 0.5157, 0.2521, 0.6268], ["O", 0.7194, 0.902, 0.7281], ["O", 0.6372, 0.6049, 0.6332], ["Mg", 0.471, 0.0352, 0.8573], ["Mg", 0.4226, 0.3019, 0.8156], ["Sc", 0.6953, 0.8622, 0.4259], ["O", 0.7682, 0.2608, 0.4135], ["Mg", 0.8408, 0.6427, 0.6128], ["O", 0.7531, 0.0316, 0.3705], ["O", 0.2391, 0.2922, 0.7804], ["Sc", 0.8965, 0.7272, 0.4698], ["Sc", 0.5215, 0.8678, 0.71], ["O", 0.8046, 0.5949, 0.3175], ["O", 0.319, 0.6401, 0.7915], ["O", 0.3281, 0.3637, 0.6661], ["Mg", 0.695, 0.2995, 0.8013], ["O", 0.4362, 0.0655, 0.4202], ["Mg", 0.8035, 0.102, 0.6752], ["O", 0.8948, 0.5546, 0.432], ["Mg", 0.833, 0.9412, 0.3232], ["Mg", 0.4727, 0.0979, 0.6854], ["Sc", 0.139, 0.1, 0.2896], ["O", 0.7777, 0.4667, 0.6726], ["O", 0.3254, 0.8732, 0.7003], ["O", 0.0816, 0.6674, 0.7283], ["Sc", 0.2183, 0.6542, 0.6686], ["Sc", 0.443, 0.7574, 0.3402], ["O", 0.2093, 0.7169, 0.3664], ["Sc", 0.7994, 0.4255, 0.3579], ["Sc", 0.1209, 0.8583, 0.6854], ["O", 0.6242, 0.4163, 0.8473], ["O", 0.1248, 0.7935, 0.8395], ["O", 0.1299, 0.9808, 0.7544], ["O", 0.5254, 0.4672, 0.2482], ["O", 0.1029, 0.8778, 0.4642], ["O", 0.544, 0.5353, 0.7493], ["O", 0.9953, 0.3644, 0.5134], ["O", 0.307, 0.5507, 0.3058], ["Sc", 0.0214, 0.237, 0.7717], ["O", 0.3697, 0.8297, 0.8771], ["O", 0.0151, 0.1405, 0.6946], ["O", 0.9591, 0.4245, 0.327], ["O", 0.4372, 0.5078, 0.8608], ["O", 0.1227, 0.4388, 0.7147], ["O", 0.587, 0.261, 0.3331], ["Mg", 0.7154, 0.8071, 0.5516], ["O", 0.8422, 0.5037, 0.5541], ["Mg", 0.288, 0.9149, 0.2918], ["O", 0.2048, 0.524, 0.6006], ["Sc", 0.0794, 0.0452, 0.4229], ["Mg", 0.4724, 0.2681, 0.2721], ["O", 0.9043, 0.8146, 0.555], ["O", 0.1153, 0.7279, 0.6107], ["O", 0.1969, 0.0475, 0.6433], ["Mg", 0.2115, 0.1663, 0.7126], ["O", 0.8125, 0.0027, 0.6005], ["O", 0.1146, 0.3928, 0.4104], ["O", 0.5093, 0.472, 0.3878], ["Mg", 0.0833, 0.5557, 0.4222], ["Mg", 0.1661, 0.9869, 0.8363], ["O", 0.9192, 0.8233, 0.671], ["O", 0.7086, 0.9551, 0.4999], ["O", 0.3198, 0.0811, 0.2434], ["O", 0.1468, 0.2542, 0.2334], ["Mg", 0.252, 0.8871, 0.4126], ["Sc", 0.27, 0.788, 0.7898], ["O", 0.1801, 0.9675, 0.3482], ["Mg", 0.4361, 0.691, 0.8619], ["Mg", 0.7106, 0.7105, 0.7094], ["Mg", 0.769, 0.3687, 0.4839], ["O", 0.468, 0.9366, 0.3114], ["Mg", 0.6449, 0.6187, 0.826], ["Mg", 0.1347, 0.5761, 0.3029], ["O", 0.6355, 0.7977, 0.8486], ["O", 0.9035, 0.3037, 0.6332], ["Sc", 0.4354, 0.56, 0.6109], ["Mg", 0.7321, 0.3219, 0.6053], ["Sc", 0.0983, 0.3261, 0.6376], ["O", 0.6877, 0.1853, 0.539], ["Sc", 0.4432, 0.2529, 0.3993], ["H", 0.0773, 0.239, 0.2048], ["H", 0.0841, 0.7292, 0.2233], ["H", 0.5848, 0.5105, 0.215], ["H", 0.3109, 0.0647, 0.2025], ["H", 0.7304, 0.1943, 0.8945], ["H", 0.6288, 0.4092, 0.8884], ["H", 0.4081, 0.4577, 0.8968], ["H", 0.2817, 0.8008, 0.8966]]}, "structure_after_r2scan": {"lattice_angstrom": [[10.97, 0.0, 0.0], [-5.485, 9.5, 0.0], [0.0, 0.0, 23.188]], "sites_fractional": [["W", 0.1518, 0.7361, 0.0548], ["S", 0.8186, 0.4019, 0.9865], ["S", 0.8202, 0.4038, 0.1222], ["W", 0.319, 0.0708, 0.0558], ["S", 0.9864, 0.7367, 0.9865], ["S", 0.9851, 0.7358, 0.1224], ["W", 0.1523, 0.2361, 0.0546], ["S", 0.8198, 0.9035, 0.9864], ["S", 0.8194, 0.9027, 0.1227], ["W", 0.3198, 0.5706, 0.0544], ["S", 0.9855, 0.2356, 0.9866], ["S", 0.9859, 0.2369, 0.1218], ["W", 0.4855, 0.9023, 0.0558], ["S", 0.1528, 0.5704, 0.9866], ["S", 0.1523, 0.569, 0.1222], ["W", 0.487, 0.4041, 0.0542], ["S", 0.1531, 0.0694, 0.9869], ["S", 0.1506, 0.0696, 0.1225], ["W", 0.6531, 0.7376, 0.0542], ["S", 0.3193, 0.4031, 0.9868], ["S", 0.3203, 0.4039, 0.1218], ["W", 0.8196, 0.069, 0.0549], ["S", 0.4861, 0.7377, 0.9869], ["S", 0.4863, 0.7354, 0.1228], ["W", 0.6529, 0.2364, 0.0551], ["S", 0.3196, 0.9059, 0.9891], ["S", 0.318, 0.9015, 0.123], ["W", 0.82, 0.5699, 0.054], ["S", 0.4856, 0.2356, 0.9873], ["S", 0.488, 0.2391, 0.1226], ["W", 0.9856, 0.9027, 0.0547], ["S", 0.6532, 0.571, 0.9862], ["S", 0.6544, 0.5714, 0.1212], ["W", 0.9859, 0.403, 0.0542], ["S", 0.6514, 0.0675, 0.9886], ["S", 0.6533, 0.0698, 0.1231], ["Mg", 0.4934, 0.1026, 0.507], ["Mg", 0.9276, 0.9043, 0.749], ["O", 0.0993, 0.179, 0.5748], ["O", 0.5041, 0.8213, 0.4201], ["O", 0.3293, 0.2624, 0.3158], ["O", 0.1233, 0.7131, 0.2652], ["Sc", 0.2946, 0.3957, 0.3793], ["O", 0.522, 0.934, 0.7952], ["Mg", 0.9339, 0.6369, 0.7982], ["Mg", 0.9359, 0.2114, 0.3854], ["Sc", 0.9864, 0.9698, 0.6085], ["O", 0.9604, 0.8876, 0.2715], ["O", 0.6333, 0.7465, 0.3341], ["Mg", 0.5959, 0.9523, 0.5751], ["O", 0.5699, 0.3182, 0.4737], ["O", 0.5138, 0.713, 0.5614], ["O", 0.8382, 0.1896, 0.7574], ["Sc", 0.7304, 0.9751, 0.813], ["O", 0.3605, 0.5261, 0.4548], ["O", 0.0349, 0.1075, 0.3478], ["Sc", 0.9179, 0.4065, 0.7219], ["O", 0.9916, 0.1165, 0.4661], ["O", 0.6932, 0.672, 0.4759], ["Sc", 0.3995, 0.7234, 0.4945], ["O", 0.8604, 0.4377, 0.7969], ["O", 0.5948, 0.0091, 0.6595], ["O", 0.667, 0.147, 0.8629], ["O", 0.3065, 0.0672, 0.5317], ["O", 0.1854, 0.6575, 0.4987], ["Sc", 0.0561, 0.529, 0.5602], ["Sc", 0.171, 0.3156, 0.4927], ["O", 0.8956, 0.8336, 0.3952], ["O", 0.421, 0.6508, 0.6801], ["O", 0.9518, 0.0328, 0.8176], ["Mg", 0.631, 0.5699, 0.3266], ["Sc", 0.8655, 0.1299, 0.5289], ["Sc", 0.323, 0.2011, 0.5862], ["Mg", 0.3266, 0.3968, 0.2564], ["O", 0.8119, 0.7095, 0.7808], ["Sc", 0.5683, 0.3901, 0.6851], ["Sc", 0.5192, 0.481, 0.4763], ["Sc", 0.3434, 0.4812, 0.7497], ["Sc", 0.9781, 0.7614, 0.3254], ["Sc", 0.6033, 0.064, 0.3749], ["O", 0.3746, 0.3901, 0.5449], ["O", 0.2669, 0.2289, 0.4335], ["Mg", 0.2213, 0.8585, 0.5378], ["O", 0.3316, 0.0813, 0.8559], ["O", 0.4214, 0.8996, 0.533], ["O", 0.5084, 0.2232, 0.7463], ["O", 0.5138, 0.2348, 0.6249], ["O", 0.7186, 0.887, 0.7307], ["O", 0.6338, 0.5783, 0.6319], ["Mg", 0.462, 0.0129, 0.8606], ["Mg", 0.4057, 0.2555, 0.8125], ["Sc", 0.7037, 0.8475, 0.4243], ["O", 0.7718, 0.2416, 0.4163], ["Mg", 0.837, 0.6207, 0.6127], ["O", 0.7622, 0.0177, 0.3689], ["O", 0.2447, 0.2713, 0.7813], ["Sc", 0.9019, 0.709, 0.4693], ["Sc", 0.5115, 0.8475, 0.717], ["O", 0.8082, 0.5739, 0.3191], ["O", 0.3216, 0.6635, 0.7728], ["O", 0.3256, 0.3425, 0.6665], ["Mg", 0.6763, 0.2831, 0.8017], ["O", 0.4384, 0.048, 0.4222], ["Mg", 0.8004, 0.0776, 0.6783], ["O", 0.9041, 0.5366, 0.4326], ["Mg", 0.836, 0.9241, 0.3214], ["Mg", 0.4644, 0.0765, 0.6809], ["Sc", 0.1439, 0.0808, 0.2889], ["O", 0.7746, 0.4418, 0.6757], ["O", 0.3246, 0.8654, 0.702], ["O", 0.0732, 0.6501, 0.7319], ["Sc", 0.2235, 0.6325, 0.679], ["Sc", 0.4412, 0.737, 0.3427], ["O", 0.2186, 0.6929, 0.3706], ["Sc", 0.8042, 0.4021, 0.3587], ["Sc", 0.1183, 0.8354, 0.6798], ["O", 0.5921, 0.3987, 0.8485], ["O", 0.0938, 0.7732, 0.8448], ["O", 0.1366, 0.9523, 0.7537], ["O", 0.5297, 0.4478, 0.2486], ["O", 0.1067, 0.8586, 0.4624], ["O", 0.5426, 0.5194, 0.7466], ["O", 0.0071, 0.3492, 0.5182], ["O", 0.3081, 0.5288, 0.3061], ["Sc", 0.0305, 0.2131, 0.7725], ["O", 0.3365, 0.8075, 0.8775], ["O", 0.0174, 0.1145, 0.6962], ["O", 0.9551, 0.3888, 0.3229], ["O", 0.4096, 0.5276, 0.844], ["O", 0.123, 0.4152, 0.7214], ["O", 0.5925, 0.2407, 0.3354], ["Mg", 0.7177, 0.7874, 0.5489], ["O", 0.8498, 0.4859, 0.5566], ["Mg", 0.2931, 0.8981, 0.2893], ["O", 0.205, 0.5049, 0.6091], ["Sc", 0.0842, 0.0289, 0.4226], ["Mg", 0.4806, 0.2512, 0.2744], ["O", 0.9059, 0.7952, 0.5544], ["O", 0.1212, 0.7086, 0.6142], ["O", 0.1956, 0.0274, 0.6415], ["Mg", 0.2158, 0.1436, 0.7115], ["O", 0.8091, 0.9834, 0.6014], ["O", 0.1174, 0.3756, 0.4116], ["O", 0.5113, 0.4507, 0.3885], ["Mg", 0.094, 0.5407, 0.4293], ["Mg", 0.1301, 0.9703, 0.8377], ["O", 0.9153, 0.8031, 0.6701], ["O", 0.7136, 0.937, 0.4993], ["O", 0.3293, 0.0672, 0.2413], ["O", 0.1492, 0.2365, 0.2297], ["Mg", 0.2562, 0.8706, 0.4108], ["Sc", 0.24, 0.7917, 0.7875], ["O", 0.1831, 0.9459, 0.3456], ["Mg", 0.4414, 0.7237, 0.8443], ["Mg", 0.7033, 0.6936, 0.7067], ["Mg", 0.7734, 0.3528, 0.4859], ["O", 0.4695, 0.9159, 0.311], ["Mg", 0.632, 0.6086, 0.8242], ["Mg", 0.1345, 0.5505, 0.308], ["O", 0.6413, 0.7934, 0.8525], ["O", 0.9029, 0.2832, 0.6413], ["Sc", 0.4303, 0.5398, 0.6103], ["Mg", 0.7371, 0.3037, 0.6075], ["Sc", 0.0989, 0.3047, 0.6406], ["O", 0.6951, 0.1693, 0.5414], ["Sc", 0.4499, 0.2359, 0.4018], ["H", 0.0653, 0.2435, 0.2309], ["H", 0.0801, 0.6991, 0.2278], ["H", 0.5944, 0.4999, 0.218], ["H", 0.3241, 0.05, 0.2005], ["H", 0.7263, 0.2069, 0.8934], ["H", 0.5998, 0.3859, 0.8891], ["H", 0.3574, 0.4556, 0.872], ["H", 0.2393, 0.7784, 0.888]]}, "definitions": "The barrier for holes is the channel's valence edge less the insulator's, and that for electrons is the insulator's conduction edge less the channel's. By our own rule, the glass's valence edge passes over one filled level for every 20 anions, which in oxides usually puts it 0.2 to 0.7 eV under the highest, and with nitrogen can put it further. Its conduction edge passes over up to as many empty levels that are spread over fewer than ten atoms.", "run_times": ["r²SCAN and HSE06 on the channel in our DFT code, 2 runs (3 to 12 atoms): 22 to 28 s each on 16 vCPUs (AMD EPYC, Intel Xeon).", "melt, quench and vibrations of the glass with PET-MAD, 6 runs (117 atoms): 1,901 to 2,045 s each on 4 vCPUs (AMD EPYC).", "r²SCAN relaxation of the glass in our DFT code, 6 runs (117 atoms): 92 to 457 s each on 16 vCPUs (AMD EPYC, Intel Xeon).", "levels of the glass in our DFT code, once with HSE06 and twice with dielectric-dependent PBE0, 6 runs (117 atoms): 309 to 605 s each on 16 vCPUs (AMD EPYC, Intel Xeon).", "melt and quench of the film with PET-MAD, 16 runs (138 atoms): 1,009 to 2,768 s each on 4 vCPUs (AMD EPYC, Intel Xeon).", "relaxation of the sheet on the film with PET-MAD and D3, 16 runs (174 atoms): 418 to 771 s each on 4 vCPUs (AMD EPYC).", "r²SCAN+rVV10 relaxation of the stack in our DFT code, 16 runs (174 atoms): 67 to 212 s each on 16 vCPUs (AMD EPYC, Intel Xeon)."]}